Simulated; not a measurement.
{"formula": "C20H20N2O8Zn", "space_group": "P-1", "property": "one free layer's structure and bands, and the energy to peel it off the crystal", "method": {"name": "r²SCAN+rVV10, with HSE06 for the gap that is marked so", "program": "dft", "known_error": "In our tests its exfoliation energies lay within the wide scatter of measurements for three crystals and 35% under the one measurement for a fourth, the gaps of 11 monolayers were on average a fifth narrower than tunnelling spectra give on a substrate (which itself narrows them), and the ionisation energies of three dichalcogenides were within 0.15 eV of the usual values on a substrate, so that with the narrow gaps their affinities came out 0.4 to 0.6 eV too large, while wide-gap BN's ionisation energy was 1.5 eV too small. Those tests were all without HSE06."}, "notes": ["The layers touch through hydrogen atoms and may be held by hydrogen bonds, which hold none of the crystals in our tests.", "Here k is in the reciprocal vectors of the layer's cell.", "The layer's values leave out spin–orbit coupling.", "The shortest contact between the crystal's layers is H–O.", "The layer was relaxed with about 14 Å of vacuum between its images, keeping its symmetry, and wasn't tested for distortions or unstable vibrations. Its cell is converged to about 0.3% by its stress, with any steps made between relaxations in fixed cells.", "The space group and the ground state are the bulk crystal's, as are the sizes of the errors in the later notes, though their warnings about the method hold for the layer too.", "The remaining notes are on the crystal's structure and ground state.", "The gap in r²SCAN+rVV10 is typically 20 to 30% too narrow, by our tests."], "caution": "Some of these results are doubtful; see the notes after them.", "structure": {"free_layer": {"layer_group_in_its_standard_setting": "p-1", "cell": {"a": 10.733, "b": 11.343, "gamma": 121.92}, "columns": ["element", "x", "y", "height_Å"], "atoms": [["N", 0.0036, 0.814, -0.004], ["N", 0.9964, 0.186, 0.004], ["H", 0.515, 0.7551, -2.582], ["H", 0.099, 0.9964, -2.506], ["H", 0.9571, 0.006, -2.444], ["H", 0.573, 0.6043, -2.257], ["H", 0.5787, 0.3957, -1.708], ["H", 0.5281, 0.8936, -1.659], ["H", 0.2201, 0.5214, -0.744], ["H", 0.2089, 0.2991, -0.686], ["H", 0.2269, 0.6988, -0.673], ["H", 0.2175, 0.9113, -0.647], ["H", 0.7825, 0.0887, 0.647], ["H", 0.7731, 0.3012, 0.673], ["H", 0.7911, 0.7009, 0.686], ["H", 0.7799, 0.4786, 0.744], ["H", 0.4719, 0.1064, 1.659], ["H", 0.4213, 0.6043, 1.708], ["H", 0.427, 0.3957, 2.257], ["H", 0.0429, 0.994, 2.444], ["H", 0.901, 0.0036, 2.506], ["H", 0.485, 0.2449, 2.582], ["Zn", 0.0, 0.0, 0.0], ["C", 0.5548, 0.8132, -1.646], ["C", 0.7223, 0.886, -1.587], ["C", 0.5401, 0.5595, -1.269], ["C", 0.5441, 0.442, -0.964], ["C", 0.1201, 0.4294, -0.416], ["C", 0.1153, 0.305, -0.391], ["C", 0.1263, 0.6919, -0.379], ["C", 0.1223, 0.8117, -0.368], ["C", 0.4955, 0.6179, -0.299], ["C", 0.9984, 0.4341, -0.009], ["C", 0.0016, 0.5659, 0.009], ["C", 0.5046, 0.3821, 0.299], ["C", 0.8777, 0.1883, 0.368], ["C", 0.8737, 0.3081, 0.379], ["C", 0.8847, 0.695, 0.391], ["C", 0.8799, 0.5706, 0.416], ["C", 0.456, 0.558, 0.964], ["C", 0.4599, 0.4405, 1.269], ["C", 0.2777, 0.114, 1.587], ["C", 0.4452, 0.1868, 1.646], ["O", 0.7881, 0.9386, -2.659], ["O", 0.0596, 0.0454, -2.074], ["O", 0.4811, 0.7295, -0.517], ["O", 0.7779, 0.8893, -0.465], ["O", 0.2221, 0.1107, 0.465], ["O", 0.5189, 0.2706, 0.517], ["O", 0.9404, 0.9546, 2.074], ["O", 0.2119, 0.0614, 2.659]], "relaxed_in": "r²SCAN+rVV10"}, "bulk_crystal": {"cell": {"a": 5.623, "b": 7.922, "c": 10.612, "alpha": 105.76, "beta": 96.27, "gamma": 98.45}, "sites": [["N", "2i", 0.005, 0.1944, 0.1866], ["H", "2i", 0.1303, 0.7739, 0.3885], ["H", "2i", 0.1307, 0.9894, 0.6054], ["H", "2i", 0.2386, 0.5581, 0.2487], ["H", "2i", 0.2593, 0.2405, 0.9448], ["H", "2i", 0.3155, 0.7335, 0.8766], ["H", "2i", 0.3278, 0.5157, 0.6663], ["H", "2i", 0.3262, 0.1432, 0.2683], ["H", "2i", 0.3392, 0.3507, 0.4887], ["H", "2i", 0.3859, 0.5432, 0.108], ["H", "2i", 0.4581, 0.1165, 0.9326], ["Zn", "1a", 0, 0, 0], ["C", "2i", 0.0022, 0.4372, 0.4346], ["C", "2i", 0.1298, 0.719, 0.1264], ["C", "2i", 0.1729, 0.7109, 0.7933], ["C", "2i", 0.1801, 0.5894, 0.6729], ["C", "2i", 0.1844, 0.2214, 0.2879], ["C", "2i", 0.1896, 0.3393, 0.4117], ["C", "2i", 0.2938, 0.8709, 0.4366], ["C", "2i", 0.2924, 0.9926, 0.5586], ["C", "2i", 0.3217, 0.635, 0.1884], ["C", "2i", 0.4961, 0.1227, 0.6223], ["O", "2i", 0.0853, 0.3597, 0.8943], ["O", "2i", 0.2086, 0.8619, 0.099], ["O", "2i", 0.3325, 0.155, 0.9846], ["O", "2i", 0.4692, 0.2398, 0.7384]], "relaxed_in": "r²SCAN+rVV10", "starting_structure": "a measured one from the Crystallography Open Database"}}, "values": {"exfoliation_energy_meV_per_Å2": 19.4, "exfoliation_energy_meV_per_atom": 40, "layer_band_gap_eV": 1.99, "layer_gap_is_direct": null, "layer_least_direct_gap_eV": 2.0, "layer_least_direct_gap_at": "Γ", "layer_band_gap_hse06_eV": 2.85, "layer_ionisation_energy_eV": 5.37, "layer_electron_affinity_eV": 3.38, "layer_magnetic_order": "none", "layer_thickness_between_outermost_nuclei_Å": 5.32, "layer_strain_when_freed_percent": {"least": -6.5, "greatest": 4.8}, "layer_spacing_in_the_crystal_Å": 4.21, "shortest_contact_between_layers_Å": 1.93}, "ground_state": {"method": "r²SCAN+rVV10", "program": "dft", "energy_above_hull_meV_per_atom": 190, "magnetic_order": "none"}, "notes_on_the_results": {"notes": ["The layer changes its shape when it's freed, with atoms moving by up to 1.0 Å.", "The layer's gap comes out indirect, with its valence top at k = (0, 0.5) and its conduction bottom at Γ, but by under 0.1 eV, too little for the method to settle.", "In HSE06, by the DFT code, at the same positions and without spin–orbit coupling, the layer's gap is 2.85 eV, direct or nearly so. The crystal's gap in HSE06 is 2.63 eV."]}, "run_times": {"this_property": ["r²SCAN+rVV10 single point, 11 runs (51 atoms): from 11 s (42 k-points) to 24 s (8 k-points, cell with vacuum) on 16 vCPUs (AMD EPYC), summing to 2.8 min.", "r²SCAN+rVV10 relaxation in a fixed cell, 11 runs (51 atoms): from 29 s (42 k-points, 12 steps) to 57 s (6 k-points, cell with vacuum, 13 steps) on 16 vCPUs (AMD EPYC), summing to 8.3 min.", "r²SCAN+rVV10 single point with band energies, 2 runs (51 atoms, 8 k-points, cell with vacuum): 44 s (bands at 36 k-points) and 53 s (bands at 52 k-points) on 16 vCPUs (AMD EPYC).", "HSE06 single point with band energies, 2 runs (51 atoms): 26 s (24 k-points, bands at 2 k-points) and 60 s (4 k-points, bands at 4 k-points, cell with vacuum) on 32 vCPUs (AMD EPYC).", "Together these used 4.2 vCPU-hours."]}}